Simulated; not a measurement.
{"formula": "K3TbSi3O8(OH)2", "space_group": "Pnma", "property": "refractive index and optical absorption", "method": {"name": "r²SCAN by independent particles, moved to HSE06's gap, without excitons, local fields, phonons or spin–orbit coupling", "program": "our DFT code", "known_error": "We have no test with 4f electrons held in the core, and in our tests on 54 other crystals with direct gaps over 1.2 eV, it missed the refractive index measured below the gap by 3% on average."}, "notes": ["The 4f electrons of Tb are held in the core, so every transition from or to them is missing, and the real crystal can absorb light below these onsets.", "The onsets share the error of HSE06's gap. In our tests on 19 crystals other than halides to which it gave over 6 eV, HSE06 missed the measured gap, mostly an edge of absorption, by 0.65 eV on average, and was usually too narrow.", "The remaining notes are on the crystal's structure and ground state.", "Tb is calculated as trivalent, with its 4f electrons held in the core, so their moment and levels are left out. Its PAW file is pslibrary's, regenerated with an added f projector that was set by agreement with VASP.", "Tb's filled 4f level can really lie above the anions' bands, and narrow the gap greatly.", "The gap in r²SCAN is usually too narrow, unless a real 4f level lies inside it."], "values": {"refractive_index_at_long_wavelengths": 1.58, "electronic_permittivity": 2.49, "refractive_index_at_589_nm": 1.59, "refractive_index_at_589_nm_by_polarisation": {"along a": 1.6, "along b": 1.58, "along c": 1.59}, "birefringence_at_long_wavelengths": 0.019, "birefringence_at_589_nm": 0.02, "abbe_number": 69, "onset_of_direct_absorption_at_1_per_μm_eV": 7.09, "onset_above_band_gap_eV": 0.59, "onset_of_direct_absorption_at_10_per_μm_eV": 8.2, "direct_absorption_at_589_nm_per_μm": 0, "efficiency_of_an_ideal_solar_cell_0.5_μm_thick_by_direct_absorption_percent": 0.0}, "structure": {"cell": {"a": 13.219, "b": 13.505, "c": 5.892}, "sites": [["K", "4c", 0.1267, 0.25, 0.0773], ["K", "8d", 0.1373, 0.017, 0.4162], ["Tb", "4c", 0.4587, 0.25, 0.9174], ["H", "8d", 0.0722, 0.0621, 0.8892], ["Si", "4c", 0.2478, 0.25, 0.5824], ["Si", "8d", 0.0986, 0.6021, 0.9155], ["O", "4c", 0.1273, 0.25, 0.5678], ["O", "4c", 0.294, 0.25, 0.8326], ["O", "8d", 0.0313, 0.6291, 0.136], ["O", "8d", 0.043, 0.6279, 0.6809], ["O", "8d", 0.1313, 0.0174, 0.9174], ["O", "8d", 0.2115, 0.6532, 0.9344]], "relaxed_in": "r²SCAN", "starting_structure": "a measured one from the Crystallography Open Database"}, "ground_state": {"method": "r²SCAN", "program": "our DFT code", "energy_above_hull_meV_per_atom": 0, "magnetic_order_without_4f_moments": "none"}, "notes_on_the_results": {"notes": ["Every transition is moved up by 1.04 eV, which makes the least direct gap 6.50 eV, as in HSE06. That is also its band gap.", "The transition across r²SCAN's least direct gap, at Γ, is weak: its Kane energy 2|p|²/m is 0.08 eV, as a mean over polarisations (0.06 along a, 0.01 along b and 0.16 along c). That is summed over the 7 transitions within about 0.03 eV of the lowest. The first transition at that point whose mean Kane energy is 1 eV or more lies 0.69 eV higher.", "Direct absorption that is under 1 per μm, but can still matter in a thick piece, begins at the least direct gap of 6.50 eV.", "Some polarisation reaches 1 per μm at 7.02 eV, and at 7.36 eV all of them do, a spread of 0.34 eV. By axis, it is first reached at 7.36 eV along a, 7.02 eV along b and 7.18 eV along c.", "Up to 14 eV, the mean ε₂, smoothed by 0.1 eV, has peaks of 2.7 at 8.9 eV and 2.5 at 10.1 eV."]}, "run_times": {"this_property": ["Our DFT code, HSE06 single point with band energies (76 atoms, 6 k-points, bands at 6 k-points): 9.8 min on 32 vCPUs (AMD EPYC).", "Our DFT code, r²SCAN single point with independent-particle optics (76 atoms, 16 k-points, 8-point k-mesh for the optics, 468 bands, k·p interpolation between the k-points): 1.9 min on 16 vCPUs (AMD EPYC).", "Our DFT code, r²SCAN single point with independent-particle optics (76 atoms, 16 k-points, 1 k-point for the optics, 161 empty bands): 50 s on 16 vCPUs (AMD EPYC).", "Together these used 5.9 vCPU-hours."]}}